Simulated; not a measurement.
{"material": "HfGe₂ on CdTe(110)", "family": "semiconductors under one contact", "design": {"semiconductor": "CdTe", "face": "(110)", "contact": "HfGe2"}, "name": "HfGe₂ on CdTe(110)", "semiconductor": "CdTe", "semiconductor_face": "(110)", "contact": "HfGe2", "contact_structure": "C49", "contact_space_group": "Cmcm", "spin": "none, so any magnetic order is left out", "terminating_element": null, "segregated_element": null, "method": "Periodic cells of alternating semiconductor and contact, each with two interfaces and its own orientation of the contact, which takes the strain. The learned potential PET-MAD chose each cell's endings and arrangement. Our DFT code then relaxed all but the semiconductor's middle in r²SCAN (PAW, 480 eV). A barrier joins r²SCAN's Fermi level to the bulk's HSE06 band edges through the electrostatic potential in that middle, with spin–orbit coupling in the valence edge. It and the interface energy are means of the cell's two interfaces. The interface energy is against the bulk semiconductor and the strained contact, whose strain energy is the learned potential's, at the chemical potentials given, which are in the middle of any range that is left free, and against the pure element for any added atoms. That with no reservoir has each cell at the potentials that favour it least, of those that the two crystals allow. A relaxation has settled once its forces are under 0.12 eV/Å and the next step promises under 0.03 eV, or once they are under 0.35 eV/Å and two steps have gained under 0.03 eV.", "check_against_measurements": {"summary": "The calculated electron barriers were compared with 84 published values, for cleanly laid metals and a few silicides on 16 semiconductors, and their difference between two semiconductors under one contact was 0.42 eV off (root mean square), or 0.38 eV without two partly finished cases. Diamond, SiC, GaN and ZnO were then set aside, as their barriers had been 0.6 to 1.2 eV off in separate checks of changing the contact, and on the other eleven it was 0.30 eV off, against 0.58 eV for predicting none, with barriers that were 0.16 eV too low on average, and nearly 0.4 eV on ZnS, ZnTe and CdTe. The difference between two contacts on one III–V crystal was worse than predicting none, and so was that between two nitrides or other such compounds on Si or Ge. On Ge, counting a later comparison, six of the seven contacts that were calculated under 0.35 eV measure 0.49 to 0.60. The ordered alloys, InAs, GaSb, AlSb, AlP, BP, BAs, BeTe, CdSe, the polar faces of CdS, compound contacts on any of these but Si and Ge, hole barriers, interface energies and the effect of changing the face are unchecked.", "properties": {"electron barrier": {"bar": "missed, with an error in a change of 0.42 eV, against a bar of 0.40 and 1.50 for predicting no change, once two partly finished cases are counted", "least_change_taken_as_resolved": "0.45 eV"}}, "failed": {"a barrier's change between two contacts on one III–V crystal": "an error in a change of 0.22 eV, against a bar of 0.40 and 0.17 for predicting no change", "a barrier's change between two nitrides or other such compounds on Si or Ge": "an error in a change of 0.36 eV, against a bar of 0.40 and 0.26 for predicting no change"}}, "notes": ["every interface is clean and at 0 K; the search lets the outer 3 to 4 Å of each crystal mix, which for a reactive metal can take up most or all of the contact, as that may be only 11 Å thick", "the search is short and can miss the lowest arrangement, and the barriers have no image lowering or band bending", "the k-mesh is shifted to leave out the zone's centre, so states at a band's very edge aren't sampled; a negative barrier means that the Fermi level lies in the band, and its size is rough", "VASP supplied the band edges' small steps from the k-mesh to the true extrema, and the spin–orbit shift"], "caution": "Some of these results are doubtful; see the notes after them.", "electron_barrier_eV": 0.3, "hole_barrier_eV": 0.95, "hse06_band_gap_eV": 1.24, "interface_energy_J_per_m2": 0.57, "interface_energy_with_no_reservoir_J_per_m2": 1.2, "values_are": "means over the cells", "cells_without_a_result": 0, "barrier_standard_error_eV": 0.25, "barrier_standard_error_is": "from the difference between a cell's two interfaces", "chemical_potentials_against_the_elements_eV": {"Cd": -0.57, "Te": -0.57, "Hf": -0.72, "Ge": -0.36}, "cells": [{"contact_face": "(110)", "contact_strains_percent": [3.6, 1.1], "area_angstrom2": 91.3, "formula": "Cd31Ge38Hf25Te37", "electron_barrier_eV": 0.16, "hole_barrier_eV": 1.09, "interface_energy_J_per_m2": 0.51, "rough_electron_barriers_at_the_semiconductors_upper_and_lower_faces_from_the_field_in_its_middle_eV": [-0.34, 0.65], "k_mesh": [4, 2, 1], "largest_force_eV_per_angstrom": 0.079, "relaxation_settled": true, "thickest_mixed_layer_angstrom": 0.0, "contact_atoms": 63, "contact_atoms_over_3.6_angstrom_from_the_semiconductors": 44, "structure_from_the_learned_potential": {"lattice_angstrom": [[4.639, 6.561, 0.0], [-9.278, 6.561, 0.0], [0.183, -2.352, 40.947]], "species": ["Ge", "Ge", "Ge", "Ge", "Ge", "Ge", "Ge", "Ge", "Ge", "Ge", "Ge", "Ge", "Hf", "Hf", "Hf", "Hf", "Hf", "Hf", "Hf", "Te", "Te", "Cd", "Te", "Te", "Te", "Cd", "Te", "Cd", "Cd", "Te", "Te", "Te", "Cd", "Cd", "Te", "Te", "Te", "Cd", "Cd", "Cd", "Te", "Te", "Te", "Cd", "Cd", "Cd", "Te", "Te", "Te", "Cd", "Cd", "Cd", "Te", "Te", "Te", "Cd", "Cd", "Cd", "Te", "Te", "Te", "Cd", "Cd", "Cd", "Te", "Te", "Te", "Cd", "Cd", "Cd", "Te", "Te", "Te", "Cd", "Cd", "Cd", "Cd", "Cd", "Cd", "Te", "Te", "Te", "Cd", "Te", "Te", "Te", "Te", "Ge", "Ge", "Hf", "Hf", "Hf", "Hf", "Hf", "Hf", "Ge", "Ge", "Ge", "Ge", "Ge", "Ge", "Ge", "Ge", "Ge", "Ge", "Ge", "Ge", "Hf", "Hf", "Hf", "Hf", "Hf", "Hf", "Ge", "Ge", "Ge", "Ge", "Ge", "Ge", "Ge", "Ge", "Ge", "Ge", "Ge", "Ge", "Hf", "Hf", "Hf", "Hf", "Hf", "Hf"], "cartesian_positions_angstrom": [[-0.69, 1.7, -18.014], [-3.867, 3.934, -17.991], [-6.907, 6.126, -17.92], [-2.421, 9.161, -17.457], [-5.562, 11.322, -17.45], [0.644, 6.966, -17.437], [1.154, 4.387, -17.0], [-4.985, 8.797, -16.991], [-1.912, 6.613, -16.975], [-1.969, 3.209, -16.31], [-5.133, 5.321, -16.155], [-8.307, 7.547, -16.074], [2.862, 6.835, -15.908], [-3.347, 11.159, -15.918], [-0.212, 9.009, -15.848], [-6.731, 9.641, -15.124], [-0.426, 5.374, -15.094], [-3.605, 7.477, -15.062], [-1.719, 2.813, -13.777], [-2.191, 9.608, -13.727], [0.94, 7.413, -13.597], [4.107, 5.697, -13.589], [-5.951, 7.462, -13.421], [-2.706, 5.396, -13.232], [0.789, 3.705, -12.895], [-5.967, 9.319, -11.232], [-4.353, 11.544, -11.086], [-1.477, 10.688, -10.891], [-4.653, 6.051, -9.529], [-2.35, 1.968, -9.578], [-2.446, 8.124, -9.481], [-6.89, 8.017, -9.009], [-0.231, 0.277, -9.005], [0.049, 7.07, -8.823], [-4.661, 4.83, -6.895], [-4.595, 11.496, -6.921], [0.02, 4.944, -6.988], [-2.337, 9.707, -7.076], [-6.898, 9.904, -6.909], [-2.322, 3.257, -7.025], [-2.32, 8.201, -4.639], [-6.959, 8.201, -4.639], [-2.32, 1.64, -4.639], [-4.639, 6.561, -4.639], [-9.278, 6.561, -4.639], [0.0, 6.561, -4.639], [-4.639, 4.92, -2.32], [-4.639, 11.481, -2.32], [0.0, 4.92, -2.32], [-2.32, 9.841, -2.32], [-6.959, 9.841, -2.32], [-2.32, 3.28, -2.32], [-2.32, 8.201, 0.0], [-6.959, 8.201, 0.0], [-2.32, 1.64, 0.0], [-4.639, 6.561, 0.0], [-9.278, 6.561, 0.0], [0.0, 6.561, 0.0], [-4.639, 4.92, 2.32], [-4.639, 11.481, 2.32], [0.0, 4.92, 2.32], [-2.32, 9.841, 2.32], [-6.959, 9.841, 2.32], [-2.32, 3.28, 2.32], [-2.32, 8.201, 4.639], [-6.959, 8.201, 4.639], [-2.32, 1.64, 4.639], [-4.639, 6.561, 4.639], [-9.278, 6.561, 4.639], [0.0, 6.561, 4.639], [-4.63, 4.839, 6.906], [-4.668, 11.483, 6.972], [0.019, 4.875, 6.928], [-2.366, 9.87, 6.933], [-6.949, 9.748, 7.045], [-2.281, 3.2, 6.999], [-4.798, 6.936, 8.674], [0.067, 0.47, 8.793], [0.165, 6.969, 8.724], [-2.343, 8.208, 9.297], [-2.26, 1.839, 9.443], [-6.929, 8.418, 9.548], [-3.013, 8.928, 11.967], [-6.046, 4.735, 12.945], [0.102, 0.335, 12.992], [-2.986, 2.526, 13.05], [0.95, 4.784, 13.214], [-5.032, 9.342, 13.727], [-1.987, 7.214, 13.813], [1.542, 2.258, 14.508], [-1.619, 4.498, 14.542], [-4.669, 6.642, 14.553], [-3.482, 11.631, 15.064], [-0.402, 9.445, 15.087], [2.716, 7.278, 15.106], [-3.204, 8.77, 15.507], [3.062, 4.416, 15.506], [-0.082, 6.641, 15.542], [-0.282, 3.021, 16.369], [-6.455, 7.405, 16.402], [-3.386, 5.223, 16.43], [-5.959, 4.859, 16.779], [0.251, 0.487, 16.779], [-2.858, 2.683, 16.795], [-4.494, 10.258, 17.391], [1.731, 5.858, 17.381], [-1.352, 8.03, 17.4], [-4.137, 7.43, 17.958], [2.045, 3.054, 17.921], [-1.03, 5.228, 17.933], [-7.596, 5.798, 18.763], [-1.408, 1.437, 18.754], [-4.523, 3.617, 18.766], [-2.649, 9.525, 19.24], [3.55, 5.155, 19.245], [0.442, 7.35, 19.244], [-5.87, 8.267, 19.922], [0.325, 3.881, 19.92], [-2.758, 6.08, 19.925], [-5.304, 5.764, 20.337], [0.875, 1.382, 20.332], [-2.223, 3.58, 20.329], [-3.911, 10.985, 21.064], [2.265, 6.634, 21.066], [-0.859, 8.825, 21.077], [-3.625, 8.159, 21.535], [2.564, 3.799, 21.532], [-0.511, 5.968, 21.53], [-7.058, 6.552, 22.309], [-0.887, 2.192, 22.304], [-3.972, 4.363, 22.324]]}, "structure_relaxed_in_r2scan": {"lattice_angstrom": [[4.639, 6.561, 0.0], [-9.278, 6.561, 0.0], [0.166, -2.359, 40.965]], "species": ["Ge", "Ge", "Ge", "Ge", "Ge", "Ge", "Ge", "Ge", "Ge", "Ge", "Ge", "Ge", "Hf", "Hf", "Hf", "Hf", "Hf", "Hf", "Hf", "Te", "Te", "Cd", "Te", "Te", "Te", "Cd", "Te", "Cd", "Cd", "Te", "Te", "Te", "Cd", "Cd", "Te", "Te", "Te", "Cd", "Cd", "Cd", "Te", "Te", "Te", "Cd", "Cd", "Cd", "Te", "Te", "Te", "Cd", "Cd", "Cd", "Te", "Te", "Te", "Cd", "Cd", "Cd", "Te", "Te", "Te", "Cd", "Cd", "Cd", "Te", "Te", "Te", "Cd", "Cd", "Cd", "Te", "Te", "Te", "Cd", "Cd", "Cd", "Cd", "Cd", "Cd", "Te", "Te", "Te", "Cd", "Te", "Te", "Te", "Te", "Ge", "Ge", "Hf", "Hf", "Hf", "Hf", "Hf", "Hf", "Ge", "Ge", "Ge", "Ge", "Ge", "Ge", "Ge", "Ge", "Ge", "Ge", "Ge", "Ge", "Hf", "Hf", "Hf", "Hf", "Hf", "Hf", "Ge", "Ge", "Ge", "Ge", "Ge", "Ge", "Ge", "Ge", "Ge", "Ge", "Ge", "Ge", "Hf", "Hf", "Hf", "Hf", "Hf", "Hf"], "cartesian_positions_angstrom": [[-0.692, 1.704, -18.048], [-3.835, 3.933, -18.027], [-6.895, 6.114, -17.991], [-2.403, 9.161, -17.464], [-5.537, 11.335, -17.474], [0.665, 6.985, -17.466], [1.194, 4.43, -17.013], [-4.954, 8.826, -17.003], [-1.88, 6.62, -16.986], [-1.976, 3.218, -16.294], [-5.115, 5.315, -16.212], [-8.279, 7.514, -16.167], [2.879, 6.824, -15.946], [-3.322, 11.184, -15.939], [-0.208, 9.016, -15.859], [-6.772, 9.562, -15.144], [-0.416, 5.345, -15.116], [-3.597, 7.471, -15.088], [-1.815, 2.87, -13.765], [-2.2, 9.609, -13.743], [0.965, 7.359, -13.614], [4.108, 5.676, -13.594], [-5.912, 7.453, -13.397], [-2.672, 5.475, -13.191], [0.745, 3.594, -12.946], [-5.968, 9.299, -11.231], [-4.381, 11.538, -11.063], [-1.466, 10.715, -10.918], [-4.671, 6.042, -9.517], [-2.384, 1.964, -9.536], [-2.462, 8.127, -9.49], [-6.909, 8.021, -8.99], [-0.244, 0.284, -9.004], [0.012, 7.062, -8.816], [-4.674, 4.836, -6.863], [-4.597, 11.496, -6.905], [0.008, 4.939, -6.974], [-2.341, 9.706, -7.098], [-6.903, 9.911, -6.92], [-2.343, 3.269, -7.015], [-2.32, 8.201, -4.639], [-6.959, 8.201, -4.639], [-2.32, 1.64, -4.639], [-4.639, 6.561, -4.639], [-9.278, 6.561, -4.639], [0.0, 6.561, -4.639], [-4.639, 4.92, -2.32], [-4.639, 11.481, -2.32], [0.0, 4.92, -2.32], [-2.32, 9.841, -2.32], [-6.959, 9.841, -2.32], [-2.32, 3.28, -2.32], [-2.32, 8.201, 0.0], [-6.959, 8.201, 0.0], [-2.32, 1.64, 0.0], [-4.639, 6.561, 0.0], [-9.278, 6.561, 0.0], [0.0, 6.561, 0.0], [-4.639, 4.92, 2.32], [-4.639, 11.481, 2.32], [0.0, 4.92, 2.32], [-2.32, 9.841, 2.32], [-6.959, 9.841, 2.32], [-2.32, 3.28, 2.32], [-2.32, 8.201, 4.639], [-6.959, 8.201, 4.639], [-2.32, 1.64, 4.639], [-4.639, 6.561, 4.639], [-9.278, 6.561, 4.639], [0.0, 6.561, 4.639], [-4.627, 4.85, 6.914], [-4.66, 11.48, 6.973], [0.018, 4.872, 6.927], [-2.358, 9.851, 6.962], [-6.944, 9.738, 7.054], [-2.285, 3.188, 7.011], [-4.762, 6.928, 8.722], [0.06, 0.45, 8.826], [0.142, 6.951, 8.752], [-2.331, 8.218, 9.334], [-2.266, 1.82, 9.445], [-6.926, 8.399, 9.542], [-2.989, 8.953, 12.054], [-6.023, 4.768, 12.912], [0.116, 0.33, 12.977], [-2.996, 2.534, 13.034], [0.999, 4.868, 13.287], [-5.051, 9.364, 13.746], [-1.97, 7.201, 13.824], [1.528, 2.267, 14.498], [-1.615, 4.485, 14.532], [-4.68, 6.642, 14.558], [-3.479, 11.632, 15.039], [-0.408, 9.449, 15.061], [2.719, 7.286, 15.085], [-3.205, 8.766, 15.519], [3.065, 4.415, 15.537], [-0.09, 6.645, 15.568], [-0.275, 3.035, 16.348], [-6.443, 7.442, 16.38], [-3.357, 5.255, 16.406], [-5.926, 4.904, 16.749], [0.269, 0.509, 16.746], [-2.847, 2.71, 16.759], [-4.476, 10.241, 17.386], [1.718, 5.845, 17.357], [-1.372, 8.056, 17.399], [-4.165, 7.4, 17.947], [2.027, 3.033, 17.924], [-1.051, 5.205, 17.936], [-7.596, 5.8, 18.73], [-1.419, 1.422, 18.701], [-4.514, 3.622, 18.731], [-2.652, 9.522, 19.224], [3.544, 5.141, 19.232], [0.43, 7.345, 19.223], [-5.896, 8.228, 19.93], [0.315, 3.874, 19.917], [-2.79, 6.04, 19.931], [-5.337, 5.715, 20.357], [0.846, 1.354, 20.334], [-2.233, 3.547, 20.333], [-3.93, 10.988, 21.047], [2.254, 6.628, 21.066], [-0.841, 8.815, 21.049], [-3.617, 8.156, 21.544], [2.558, 3.769, 21.532], [-0.531, 5.963, 21.535], [-7.066, 6.562, 22.33], [-0.874, 2.2, 22.32], [-3.959, 4.363, 22.346]]}}, {"contact_face": "(010)", "contact_strains_percent": [6.0, 1.1], "area_angstrom2": 91.3, "formula": "Cd38Ge58Hf36Te41", "electron_barrier_eV": 0.44, "hole_barrier_eV": 0.8, "interface_energy_J_per_m2": 0.63, "k_mesh": [4, 2, 1], "largest_force_eV_per_angstrom": 0.047, "relaxation_settled": true, "thickest_mixed_layer_angstrom": 0.0, "contact_atoms": 94, "contact_atoms_over_3.6_angstrom_from_the_semiconductors": 74, "structure_from_the_learned_potential": {"lattice_angstrom": [[4.639, 6.561, 0.0], [-9.278, 6.561, 0.0], [5.599, -1.763, 50.245]], "species": ["Hf", "Hf", "Hf", "Hf", "Hf", "Hf", "Ge", "Ge", "Ge", "Ge", "Ge", "Ge", "Ge", "Ge", "Ge", "Hf", "Ge", "Hf", "Ge", "Hf", "Hf", "Hf", "Hf", "Te", "Te", "Te", "Cd", "Cd", "Te", "Te", "Cd", "Te", "Te", "Cd", "Cd", "Cd", "Te", "Te", "Cd", "Te", "Cd", "Te", "Te", "Te", "Cd", "Cd", "Cd", "Te", "Te", "Te", "Cd", "Cd", "Cd", "Te", "Te", "Te", "Cd", "Cd", "Cd", "Te", "Te", "Te", "Cd", "Cd", "Cd", "Te", "Te", "Te", "Cd", "Cd", "Cd", "Te", "Te", "Te", "Cd", "Cd", "Cd", "Te", "Te", "Te", "Cd", "Cd", "Cd", "Cd", "Te", "Cd", "Te", "Cd", "Te", "Te", "Cd", "Cd", "Te", "Te", "Cd", "Te", "Te", "Cd", "Cd", "Cd", "Te", "Te", "Hf", "Hf", "Hf", "Hf", "Ge", "Hf", "Hf", "Ge", "Ge", "Ge", "Ge", "Ge", "Ge", "Ge", "Ge", "Ge", "Ge", "Hf", "Hf", "Hf", "Hf", "Hf", "Hf", "Ge", "Ge", "Ge", "Ge", "Ge", "Ge", "Ge", "Ge", "Ge", "Ge", "Ge", "Ge", "Hf", "Hf", "Hf", "Hf", "Hf", "Hf", "Ge", "Ge", "Ge", "Ge", "Ge", "Ge", "Ge", "Ge", "Ge", "Ge", "Ge", "Ge", "Hf", "Hf", "Hf", "Hf", "Hf", "Hf", "Ge", "Ge", "Ge", "Ge", "Ge", "Ge", "Ge", "Ge", "Ge", "Ge", "Ge", "Ge"], "cartesian_positions_angstrom": [[-5.322, 6.766, -19.42], [-2.234, 4.509, -19.411], [0.124, 7.853, -19.4], [-3.03, 9.993, -19.4], [0.862, 2.401, -19.377], [3.158, 5.639, -19.351], [-4.937, 4.001, -18.718], [-2.534, 7.237, -18.716], [-8.018, 6.202, -18.654], [-5.769, 9.507, -18.648], [-1.845, 1.811, -18.594], [0.448, 5.124, -18.499], [-4.17, 8.305, -16.942], [-6.355, 5.105, -16.807], [-3.451, 2.916, -16.733], [-3.582, 5.648, -16.762], [-0.262, 0.64, -16.72], [-1.487, 8.788, -16.666], [2.04, 4.028, -16.555], [-4.425, 11.038, -16.597], [-0.72, 3.455, -16.573], [1.585, 6.758, -16.548], [-6.84, 7.829, -16.527], [-1.113, 6.173, -15.251], [-2.815, 9.91, -14.335], [-1.833, 1.833, -14.18], [-4.948, 5.933, -14.149], [-4.397, 12.862, -13.9], [-6.806, 8.091, -13.675], [0.044, 5.019, -11.812], [-2.134, 3.278, -11.603], [-4.525, 4.862, -11.564], [-4.763, 11.58, -11.414], [2.201, 3.363, -11.369], [-2.378, 10.101, -11.379], [0.034, 6.423, -9.403], [-2.258, 8.179, -9.336], [2.271, 8.217, -9.294], [-4.577, 6.569, -9.278], [-6.921, 8.169, -9.194], [-0.032, 0.11, -9.109], [-4.636, 4.923, -6.964], [-4.615, 11.451, -6.921], [-0.007, 4.936, -6.978], [-2.29, 9.8, -6.985], [-6.965, 9.874, -6.916], [-2.32, 3.283, -6.958], [-2.32, 8.201, -4.639], [-6.959, 8.201, -4.639], [-2.32, 1.64, -4.639], [-4.639, 6.561, -4.639], [-9.278, 6.561, -4.639], [0.0, 6.561, -4.639], [-4.639, 4.92, -2.32], [-4.639, 11.481, -2.32], [0.0, 4.92, -2.32], [-2.32, 9.841, -2.32], [-6.959, 9.841, -2.32], [-2.32, 3.28, -2.32], [-2.32, 8.201, 0.0], [-6.959, 8.201, 0.0], [-2.32, 1.64, 0.0], [-4.639, 6.561, 0.0], [-9.278, 6.561, 0.0], [0.0, 6.561, 0.0], [-4.639, 4.92, 2.32], [-4.639, 11.481, 2.32], [0.0, 4.92, 2.32], [-2.32, 9.841, 2.32], [-6.959, 9.841, 2.32], [-2.32, 3.28, 2.32], [-2.32, 8.201, 4.639], [-6.959, 8.201, 4.639], [-2.32, 1.64, 4.639], [-4.639, 6.561, 4.639], [-9.278, 6.561, 4.639], [0.0, 6.561, 4.639], [-4.67, 4.916, 6.976], [-4.623, 11.484, 6.928], [0.014, 4.899, 6.946], [-2.324, 9.803, 6.987], [-6.93, 9.857, 6.926], [-2.342, 3.291, 6.953], [-0.03, 0.155, 9.132], [-2.315, 8.042, 9.235], [0.094, 6.54, 9.247], [-6.942, 8.217, 9.244], [-4.699, 6.481, 9.352], [-2.343, 1.751, 9.345], [-4.537, 11.351, 11.199], [2.289, 3.351, 11.486], [-2.252, 9.692, 11.49], [0.015, 4.974, 11.631], [-4.722, 4.954, 11.744], [-2.349, 3.372, 11.778], [-1.697, 1.309, 13.656], [-5.868, 8.707, 13.799], [-4.435, 12.231, 13.83], [0.455, 6.534, 13.974], [-6.214, 5.826, 14.127], [-1.573, 8.633, 14.152], [-2.453, 4.531, 15.229], [-2.031, 1.807, 16.52], [-5.105, 3.838, 16.522], [-5.942, 9.346, 16.522], [-2.795, 7.155, 16.561], [2.925, 5.534, 16.541], [-8.22, 6.037, 16.624], [0.158, 4.922, 16.675], [0.656, 2.23, 16.699], [-3.239, 9.904, 16.707], [-0.064, 7.668, 16.807], [-5.484, 6.588, 16.844], [-3.883, 5.448, 18.545], [-0.977, 3.366, 18.568], [-4.798, 11.004, 18.589], [-1.694, 8.831, 18.598], [1.48, 6.591, 18.604], [-7.086, 7.72, 18.649], [-0.498, 0.639, 19.349], [1.786, 3.852, 19.351], [-6.665, 5.0, 19.352], [-3.633, 2.753, 19.358], [-1.254, 6.122, 19.364], [-4.391, 8.239, 19.369], [-3.212, 9.902, 21.448], [-5.526, 6.624, 21.466], [2.978, 5.528, 21.451], [0.656, 2.247, 21.464], [-0.114, 7.718, 21.474], [-2.433, 4.432, 21.439], [-2.827, 7.168, 21.459], [-5.14, 3.901, 21.457], [-5.921, 9.357, 21.463], [-8.233, 6.08, 21.456], [0.273, 4.98, 21.46], [-2.044, 1.703, 21.461], [-1.673, 8.81, 23.606], [-3.984, 5.522, 23.6], [-4.762, 10.995, 23.595], [-7.082, 7.711, 23.61], [1.43, 6.614, 23.606], [-0.898, 3.339, 23.602], [-4.373, 8.259, 24.217], [-6.694, 4.977, 24.215], [1.812, 3.884, 24.229], [-0.508, 0.603, 24.225], [-1.281, 6.071, 24.222], [-3.6, 2.791, 24.219], [-2.826, 7.166, 25.979], [-5.144, 3.886, 25.978], [-5.912, 9.349, 25.98], [-8.233, 6.068, 25.98], [0.264, 4.982, 25.984], [-2.056, 1.7, 25.981], [-5.524, 6.611, 26.602], [-3.206, 9.898, 26.608], [0.65, 2.245, 26.595], [2.98, 5.523, 26.602], [-2.449, 4.436, 26.613], [-0.128, 7.722, 26.6], [-4.355, 8.262, 28.746], [-6.681, 4.968, 28.755], [1.821, 3.887, 28.726], [-0.501, 0.605, 28.731], [-1.28, 6.087, 28.742], [-3.605, 2.798, 28.754], [-3.983, 5.535, 28.763], [-1.664, 8.816, 28.755], [-7.071, 7.713, 28.726], [-4.749, 10.997, 28.758], [-0.89, 3.346, 28.735], [1.428, 6.626, 28.729]]}, "structure_relaxed_in_r2scan": {"lattice_angstrom": [[4.639, 6.561, 0.0], [-9.278, 6.561, 0.0], [5.643, -1.687, 50.466]], "species": ["Hf", "Hf", "Hf", "Hf", "Hf", "Hf", "Ge", "Ge", "Ge", "Ge", "Ge", "Ge", "Ge", "Ge", "Ge", "Hf", "Ge", "Hf", "Ge", "Hf", "Hf", "Hf", "Hf", "Te", "Te", "Te", "Cd", "Cd", "Te", "Te", "Cd", "Te", "Te", "Cd", "Cd", "Cd", "Te", "Te", "Cd", "Te", "Cd", "Te", "Te", "Te", "Cd", "Cd", "Cd", "Te", "Te", "Te", "Cd", "Cd", "Cd", "Te", "Te", "Te", "Cd", "Cd", "Cd", "Te", "Te", "Te", "Cd", "Cd", "Cd", "Te", "Te", "Te", "Cd", "Cd", "Cd", "Te", "Te", "Te", "Cd", "Cd", "Cd", "Te", "Te", "Te", "Cd", "Cd", "Cd", "Cd", "Te", "Cd", "Te", "Cd", "Te", "Te", "Cd", "Cd", "Te", "Te", "Cd", "Te", "Te", "Cd", "Cd", "Cd", "Te", "Te", "Hf", "Hf", "Hf", "Hf", "Ge", "Hf", "Hf", "Ge", "Ge", "Ge", "Ge", "Ge", "Ge", "Ge", "Ge", "Ge", "Ge", "Hf", "Hf", "Hf", "Hf", "Hf", "Hf", "Ge", "Ge", "Ge", "Ge", "Ge", "Ge", "Ge", "Ge", "Ge", "Ge", "Ge", "Ge", "Hf", "Hf", "Hf", "Hf", "Hf", "Hf", "Ge", "Ge", "Ge", "Ge", "Ge", "Ge", "Ge", "Ge", "Ge", "Ge", "Ge", "Ge", "Hf", "Hf", "Hf", "Hf", "Hf", "Hf", "Ge", "Ge", "Ge", "Ge", "Ge", "Ge", "Ge", "Ge", "Ge", "Ge", "Ge", "Ge"], "cartesian_positions_angstrom": [[-5.376, 6.758, -19.48], [-2.302, 4.482, -19.511], [0.085, 7.878, -19.507], [-3.08, 9.994, -19.48], [0.848, 2.434, -19.484], [3.071, 5.592, -19.486], [-5.002, 4.025, -18.862], [-2.559, 7.23, -18.764], [-8.143, 6.225, -18.708], [-5.762, 9.47, -18.764], [-1.83, 1.763, -18.718], [0.353, 5.141, -18.603], [-4.19, 8.283, -16.977], [-6.382, 5.1, -16.908], [-3.461, 2.886, -17.011], [-3.594, 5.627, -16.782], [-0.296, 0.609, -16.542], [-1.509, 8.799, -16.69], [2.004, 4.005, -16.894], [-4.402, 11.044, -16.598], [-0.746, 3.382, -16.593], [1.604, 6.74, -16.591], [-6.892, 7.789, -16.535], [-1.099, 6.127, -15.327], [-2.819, 9.849, -14.337], [-1.88, 1.836, -14.198], [-5.081, 5.629, -14.217], [-4.332, 12.916, -13.896], [-6.669, 8.108, -13.725], [0.052, 5.053, -11.814], [-2.092, 3.278, -11.589], [-4.504, 4.835, -11.545], [-4.712, 11.586, -11.428], [2.222, 3.388, -11.45], [-2.341, 10.073, -11.368], [0.044, 6.42, -9.384], [-2.264, 8.157, -9.312], [2.286, 8.214, -9.277], [-4.603, 6.568, -9.296], [-6.922, 8.2, -9.239], [-0.016, 0.108, -9.131], [-4.637, 4.931, -6.965], [-4.608, 11.46, -6.926], [0.004, 4.926, -6.964], [-2.288, 9.804, -6.988], [-6.95, 9.86, -6.938], [-2.321, 3.29, -6.959], [-2.32, 8.201, -4.639], [-6.959, 8.201, -4.639], [-2.32, 1.64, -4.639], [-4.639, 6.561, -4.639], [-9.278, 6.561, -4.639], [0.0, 6.561, -4.639], [-4.639, 4.92, -2.32], [-4.639, 11.481, -2.32], [0.0, 4.92, -2.32], [-2.32, 9.841, -2.32], [-6.959, 9.841, -2.32], [-2.32, 3.28, -2.32], [-2.32, 8.201, 0.0], [-6.959, 8.201, 0.0], [-2.32, 1.64, 0.0], [-4.639, 6.561, 0.0], [-9.278, 6.561, 0.0], [0.0, 6.561, 0.0], [-4.639, 4.92, 2.32], [-4.639, 11.481, 2.32], [0.0, 4.92, 2.32], [-2.32, 9.841, 2.32], [-6.959, 9.841, 2.32], [-2.32, 3.28, 2.32], [-2.32, 8.201, 4.639], [-6.959, 8.201, 4.639], [-2.32, 1.64, 4.639], [-4.639, 6.561, 4.639], [-9.278, 6.561, 4.639], [0.0, 6.561, 4.639], [-4.643, 4.886, 6.944], [-4.65, 11.444, 6.93], [0.03, 4.897, 6.938], [-2.322, 9.813, 6.979], [-6.956, 9.801, 6.968], [-2.304, 3.266, 6.966], [-0.091, -0.025, 9.235], [-2.282, 8.025, 9.194], [0.138, 6.532, 9.24], [-7.013, 8.098, 9.25], [-4.68, 6.493, 9.277], [-2.292, 1.735, 9.348], [-4.591, 11.097, 11.273], [2.175, 3.191, 11.526], [-2.158, 9.601, 11.492], [0.096, 5.053, 11.651], [-4.671, 4.934, 11.638], [-2.256, 3.444, 11.724], [-1.57, 1.462, 13.638], [-6.67, 8.335, 14.021], [-4.614, 12.114, 13.835], [0.659, 6.552, 14.088], [-6.156, 5.438, 14.095], [-1.516, 8.604, 14.155], [-2.442, 4.636, 15.259], [-2.047, 1.864, 16.506], [-5.154, 3.904, 16.537], [-5.957, 9.41, 16.528], [-2.79, 7.284, 16.561], [2.944, 5.628, 16.329], [-8.128, 6.174, 16.467], [0.178, 5.016, 16.641], [0.605, 2.338, 16.984], [-3.268, 10.008, 16.646], [-0.076, 7.758, 16.962], [-5.435, 6.676, 16.926], [-3.869, 5.527, 18.582], [-1.03, 3.496, 18.619], [-4.797, 11.143, 18.562], [-1.72, 8.95, 18.686], [1.543, 6.636, 18.613], [-7.057, 7.803, 18.731], [-0.465, 0.742, 19.416], [1.778, 3.928, 19.419], [-6.668, 5.117, 19.394], [-3.65, 2.829, 19.417], [-1.233, 6.225, 19.422], [-4.38, 8.352, 19.407], [-3.217, 9.998, 21.513], [-5.521, 6.703, 21.515], [2.976, 5.609, 21.519], [0.648, 2.325, 21.522], [-0.113, 7.798, 21.522], [-2.445, 4.516, 21.502], [-2.832, 7.246, 21.504], [-5.145, 3.976, 21.504], [-5.916, 9.449, 21.515], [-8.247, 6.152, 21.516], [0.264, 5.063, 21.509], [-2.061, 1.782, 21.511], [-1.672, 8.889, 23.66], [-3.986, 5.606, 23.656], [-4.76, 11.077, 23.67], [-7.076, 7.794, 23.674], [1.429, 6.695, 23.662], [-0.899, 3.419, 23.656], [-4.372, 8.343, 24.28], [-6.691, 5.06, 24.289], [1.811, 3.966, 24.288], [-0.508, 0.687, 24.289], [-1.28, 6.152, 24.28], [-3.603, 2.868, 24.281], [-2.828, 7.24, 26.083], [-5.145, 3.959, 26.089], [-5.92, 9.426, 26.09], [-8.238, 6.15, 26.092], [0.265, 5.055, 26.088], [-2.055, 1.775, 26.089], [-5.528, 6.688, 26.713], [-3.214, 9.975, 26.72], [0.65, 2.327, 26.716], [2.975, 5.599, 26.727], [-2.444, 4.51, 26.718], [-0.122, 7.785, 26.71], [-4.367, 8.332, 28.868], [-6.702, 5.042, 28.872], [1.809, 3.97, 28.865], [-0.51, 0.678, 28.861], [-1.29, 6.151, 28.87], [-3.614, 2.868, 28.876], [-3.992, 5.601, 28.871], [-1.669, 8.886, 28.86], [-7.067, 7.783, 28.841], [-4.747, 11.056, 28.881], [-0.908, 3.417, 28.857], [1.44, 6.692, 28.859]]}}], "notes_on_the_results": {"notes": ["in cell 1 the two interfaces together are rich in the semiconductor's anions, as the search could choose among a face's endings and add atoms; a real contact with fewer to draw on could have another barrier", "at electron barriers under 0.12 eV the Fermi level is inside r²SCAN's own conduction band, whose electrons may hold the barrier up", "the search could add or remove atoms at the chemical potentials given, as if from a reservoir, and the interface energy includes what that gained; had the two crystals been their only source, with pure elements left over, the same cells would give 1.20 J/m², or less if those elements reacted in turn", "the calculated gap is 0.2 to 0.4 eV narrower than the measured one"]}, "run_times": ["structure search with the learned potential PET-MAD, 2 runs (131 to 173 atoms): 861 to 1,175 s each on 16 vCPUs (AMD EPYC).", "r²SCAN relaxation in our DFT code (131 atoms): 321 s on 16 vCPUs (AMD EPYC).", "r²SCAN single point in our DFT code (131 atoms): 1,773 s on 16 vCPUs (AMD EPYC).", "r²SCAN relaxation in our DFT code (173 atoms): 868 s on 60 vCPUs (Intel Xeon).", "r²SCAN single point in our DFT code (173 atoms): 470 s on 60 vCPUs (AMD EPYC)."]}